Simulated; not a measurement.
{"formula": "C18H14F4I2N2S2", "space_group": "P-1", "property": "effective masses", "method": {"name": "r²SCAN+rVV10 without spin–orbit coupling or phonons, as the bare bands' conductivity masses, averaged over each edge's carriers at 300 K", "program": "The DFT code and BoltzTraP2 26.3.1"}, "notes": ["A carrier's mass is the harmonic mean over directions.", "The distance to the next band is the least at one k-point, among the states within 0.1 eV of the edge.", "A density-of-states mass gives the effective density of states at 300 K, and can lie under the conductivity mass where a band isn't parabolic.", "Values are capped at 50 mₑ. A heavier mass is only rough, and the interpolation's noise can make it far too light.", "Coordinates of k are in the reciprocal axes of the conventional cell.", "The remaining notes are on the crystal's structure and ground state.", "In a crystal of molecules, the gap in r²SCAN+rVV10 was typically 35 to 45% narrower than by G₀W₀ in our tests."], "structure": {"cell": {"a": 6.742, "b": 7.607, "c": 10.502, "alpha": 80.87, "beta": 79.14, "gamma": 86.14}, "sites": [["C", "2i", 0.1032, 0.4766, 0.4597], ["C", "2i", 0.1931, 0.1653, 0.1777], ["C", "2i", 0.2345, 0.0859, 0.0549], ["C", "2i", 0.2869, 0.8802, 0.9229], ["C", "2i", 0.2927, 0.033, 0.8263], ["C", "2i", 0.3125, 0.7111, 0.885], ["C", "2i", 0.3229, 0.019, 0.6933], ["C", "2i", 0.3424, 0.6973, 0.7528], ["C", "2i", 0.3473, 0.8495, 0.6577], ["H", "2i", 0.0436, 0.1294, 0.2328], ["H", "2i", 0.198, 0.31, 0.1584], ["H", "2i", 0.3035, 0.1138, 0.2395], ["H", "2i", 0.3087, 0.594, 0.9592], ["H", "2i", 0.3244, 0.1366, 0.62], ["H", "2i", 0.3678, 0.8348, 0.555], ["H", "2i", 0.3622, 0.5669, 0.7223], ["N", "2i", 0.2545, 0.9158, 0.05], ["S", "2i", 0.255, 0.2205, 0.9029], ["I", "2i", 0.1815, 0.6695, 0.2818], ["F", "2i", 0.0981, 0.3121, 0.4283], ["F", "2i", 0.2465, 0.4712, 0.535]], "relaxed_in": "r²SCAN+rVV10", "starting_structure": "a measured one from the Crystallography Open Database"}, "values": {"electron_mass_mₑ": 9.3, "electron_masses_by_direction_mₑ": {"along [01−1]": 3.9, "at 21° from [1−1−1]": 21, "at 18° from [110]": 47}, "electron_density_of_states_mass_mₑ": 7.1, "effective_density_of_conduction_states_at_300_K_per_cm3": 4.7e+20, "conduction_bottom_at": "zone-boundary point k = (0.5, 0.5, 0.5)", "distance_to_the_next_conduction_band_eV": 0.07, "hole_mass_mₑ": 5.7, "hole_masses_by_direction_mₑ": {"along a": 2.0, "at 14° from c": "over 50", "at 9° from the normal to the ac plane": "over 50"}, "hole_density_of_states_mass_mₑ": 7.9, "effective_density_of_valence_states_at_300_K_per_cm3": 5.6e+20, "valence_top_at": "zone-boundary point k = (0, 0, 0.5)", "distance_to_the_next_valence_band_eV": 0.11}, "ground_state": {"method": "r²SCAN+rVV10", "program": "dft", "energy_above_hull_meV_per_atom": 279, "magnetic_order": "none"}, "notes_on_the_results": {"notes": ["Holes, whose edge lies at the zone-boundary point k = (0, 0, 0.5): 1.98 mₑ along a, 64 at 14° from c and 170 at 9° from the normal to the ac plane, with a harmonic mean of 5.70. Their density-of-states mass, with all bands and valleys, is 7.91 mₑ. At the edge's own wavevector, the next band lies 0.24 eV lower. Among the states within 0.1 eV of the edge, that vertical distance falls to about 0.11 eV."], "on_the_method": {"known_error": "We have no test on crystals of molecules or on bands as narrow as its electrons' and holes', whose masses depend strongly on the functional, and whose real carriers often hop as small polarons."}}, "run_times": {"this_property": ["r²SCAN+rVV10 single point with band energies, 4 runs (42 atoms, 18 k-points): from 14 s (bands at 61 k-points) to 38 s (bands at 294 k-points) on 16 vCPUs, summing to 1.8 min.", "BoltzTraP2, band interpolation and Boltzmann transport (42 atoms, 7 bands, 315 irreducible k-points): 3 s on 4 vCPUs (AMD EPYC).", "Together these used 28 vCPU-minutes."]}}